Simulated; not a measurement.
{"formula": "CaLaCrWO6", "space_group": "Pc", "property": "band gap and magnetic moments under pressure", "method": {"name": "r²SCAN+U (U = 1 eV on Cr and 3 eV on W), from cells of slightly less and more volume with the shape and atoms relaxed, at 0 K", "program": "dft", "known_error": "In our tests of r²SCAN on nine mostly stiff crystals without moments, the gap's dE/d ln V was on average 1.0 eV from the measured one and its dE/dP 7 meV per GPa, though a soft crystal's error per GPa can be many times that, and those tests say nothing of a magnet's slopes."}, "notes": ["The slopes leave out spin–orbit coupling, which can change them.", "The remaining notes are on the crystal's structure and ground state.", "The gap in r²SCAN+U may be too narrow, but a U on Mo or W can also open a gap in a crystal that is really a metal.", "The magnetic orders were compared without spin–orbit coupling, which is strong on W, and can change which is lowest.", "r²SCAN+U can choose the wrong magnetic order, or give one to a crystal that really has none."], "caution": "Some of these results are doubtful; see the notes after them.", "values": {"gap_slope_with_pressure_meV_per_GPa": null, "gap_slope_with_log_volume_eV": null, "least_direct_gap_slope_with_log_volume_eV": 1.02, "log_moment_slope_with_log_volume": 0.34, "hydrostatic_bulk_modulus_GPa": 187}, "structure": {"cell": {"a": 5.516, "b": 5.611, "c": 9.573, "beta": 125.83}, "sites": [["Ca", "2a", 0, 0.2012, 0], ["La", "2a", 0.4799, 0.288, 0.5045], ["Cr", "2a", 0.7369, 0.2498, 0.2512], ["W", "2a", 0.2386, 0.2502, 0.7524], ["O", "2a", 0.0652, 0.0363, 0.2915], ["O", "2a", 0.3999, 0.4574, 0.2082], ["O", "2a", 0.4893, 0.0309, 0.707], ["O", "2a", 0.5773, 0.2659, 1.003], ["O", "2a", 0.909, 0.227, 0.4996], ["O", "2a", 0.9831, 0.4636, 0.7997]], "relaxed_in": "r²SCAN+U (U = 1 eV on Cr and 3 eV on W)", "starting_structure": "a calculated one from the Alexandria database"}, "ground_state": {"method": "r²SCAN+U", "program": "dft", "energy_above_hull_meV_per_atom": 74, "band_gap_eV": 1.38, "band_gap_with_spin_orbit_eV": 1.28, "magnetic_order": "ferrimagnetic"}, "notes_on_the_results": {"notes": ["With 2% less and more volume (steps of 0.02 in ln V), and the shape and atoms relaxed, in the same magnetic order, the pressure changes by +3.91 and −3.59 GPa, which is a bulk modulus of 187 GPa. Each 1% of volume changes a by 0.30%, b by 0.38% and c by 0.36%, and the angles too.", "The r²SCAN+U gap changes by −56 meV when squeezed and by −6 meV when stretched. Those make no single slope. The squeezed side alone gives a dE/d ln V of 2.79 eV and the stretched side −0.32, and neither counts as a result.", "The least direct gap changes by −19 meV when squeezed and by +22 meV when stretched, so its dE/d ln V is 1.02 eV and its dE/dP is −5.4 meV per GPa.", "The integral of the spin density's size, which is 0.48 μB per atom, changes by −0.68% when squeezed and by +0.66% when stretched, so d ln m/d ln V is 0.34. The net moment doesn't change.", "The remaining notes are on the crystal's structure and ground state.", "The lowest calculated mixture of competing phases rests on the fitted energy of W, with which that metal's compounds are usually off by 0.1 eV for each of its atoms, and seldom by over 0.3. Alloys and other metal-rich compounds of W are left out in r²SCAN+U, and one of them might lower the mixture.", "In rougher runs, whose k-points may differ, another magnetic order lies only 2.5 meV per Cr or W atom above the one that is given, and has a gap in r²SCAN+U that is about 0.5 eV wider."]}, "run_times": {"this_property": ["r²SCAN+U relaxation in a fixed cell, 9 runs (20 atoms, 160 k-points, spin-polarised): from 85 s (4 steps) to 2.4 min (6 steps) on 16 vCPUs, summing to 17 min.", "r²SCAN+U single point with band energies, 3 runs (20 atoms, 160 k-points, spin-polarised): from 50 s (bands at 60 k-points) to 70 s (bands at 68 k-points) on 16 vCPUs (AMD EPYC), summing to 2.9 min.", "Together these used 5.4 vCPU-hours."]}}